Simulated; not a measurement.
{"formula": "Ti2IrZn5", "space_group": "Pbam", "property": "electric field gradients and quadrupole couplings", "method": {"name": "r²SCAN", "program": "dft", "known_error": "These runs use's own PAW data, which differ from the ground state's."}, "notes": ["The gradients are for atoms at rest. Vzz is the tensor's principal value of largest size. A coupling is the size of eQVzz/h, for the isotope's tabulated quadrupole moment Q (Stone, IAEA, INDC(NDS)-0833, 2021). A site's number counts its element's sites in the structure's order.", "Spin–orbit coupling is left out, which can move the gradients at and beside Ir. In our tests it moved some heavy elements' by next to nothing, and Bi's in Bi₂Se₃ by over half."], "caution": "Some of these results are doubtful; see the notes after them.", "structure": {"cell": {"a": 5.64, "b": 11.326, "c": 3.628}, "sites": [["Ti", "4g", 0.2243, 0.1196, 0], ["Ir", "2b", 0, 0, 0.5], ["Zn", "2d", 0, 0.5, 0.5], ["Zn", "4g", 0.2294, 0.3723, 0], ["Zn", "4h", 0.0282, 0.7533, 0.5]], "relaxed_in": "r²SCAN", "starting_structure": "a calculated one from the Alexandria database"}, "values": {"sites": {"Ti": {"Vzz_1e21_V_per_m2": 2.71, "asymmetry": 0.03, "isotope": "49Ti", "quadrupole_coupling_size_MHz": 16.2, "highest_NQR_line_MHz": 3.46}, "Ir": {"Vzz_1e21_V_per_m2": 13.8, "asymmetry": 0.84, "Vzz_axis": "along c", "isotope": "191Ir", "quadrupole_coupling_size_MHz": 272, "highest_NQR_line_MHz": 151}, "Zn1": {"Vzz_1e21_V_per_m2": -4.18, "asymmetry": 0.59, "isotope": "67Zn", "quadrupole_coupling_size_MHz": 12.3, "highest_NQR_line_MHz": 3.49}, "Zn2": {"Vzz_1e21_V_per_m2": 4.95, "asymmetry": 0.24, "isotope": "67Zn", "quadrupole_coupling_size_MHz": 14.6, "highest_NQR_line_MHz": 4.33}, "Zn3": {"Vzz_1e21_V_per_m2": -3.69, "asymmetry": 0.7, "isotope": "67Zn", "quadrupole_coupling_size_MHz": 10.9, "highest_NQR_line_MHz": 3.03}}}, "ground_state": {"method": "r²SCAN", "program": "dft", "energy_above_hull_meV_per_atom": 66, "magnetic_order": "none"}, "notes_on_the_results": {"notes": ["By Löwdin's projections in the DFT code, Ir's d orbitals hold 8.21 electrons, and dxy + dx²−y² − (dxz + dyz)/2 − dz² is +0.01, with z along the axis of Vzz. These counts move charge from anions to cations, so they compare only between sites with like neighbours, and to about 0.03 electron. A positive imbalance makes Vzz more positive, but uneven p orbitals, which aren't counted, often outweigh it.", "The gradient at Ir is less sure than the known error says.", "At Ti, Zn1, Zn2 and Zn3, a coarser mesh of k-points may change the gradient by up to a quarter, or by 0.04 × 10²¹ V/m² where it is small.", "Where the asymmetry is near 1, Vzz's sign and axis say little."]}, "run_times": {"this_property": ["r²SCAN single point with electric field gradients (16 atoms, 768 k-points): 65 s on 4 vCPUs (Intel Xeon).", "r²SCAN single point with electric field gradients on a coarser k-mesh as a check (16 atoms, 420 k-points): 80 s on 4 vCPUs (Intel Xeon).", "r²SCAN single point (16 atoms, 420 k-points): 23 s on 16 vCPUs (AMD EPYC).", "Together these used 16 vCPU-minutes."]}}